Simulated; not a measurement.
{"formula": "SiO2", "space_group": "C2/c", "property": "electric field gradients and quadrupole couplings", "method": {"name": "r²SCAN", "program": "dft", "known_error": "In our tests on 74 crystals, 83 quadrupole couplings of various elements lay typically 10% from the measured ones, and within 25% four times in five, though small ones can be far off."}, "notes": ["The gradients are for atoms at rest. Vzz is the tensor's principal value of largest size. A coupling is the size of eQVzz/h, for the isotope's tabulated quadrupole moment Q (Stone, IAEA, INDC(NDS)-0833, 2021). A site's number counts its element's sites in the structure's order.", "The remaining notes are on the crystal's structure and ground state.", "The gap in r²SCAN is typically 20 to 30% too narrow, by our tests."], "caution": "The crystal's structure or ground state is in some doubt; see the notes after the results.", "values": {"sites": {"Si1": {"Vzz_1e21_V_per_m2": -0.55, "asymmetry": 0.37}, "Si2": {"Vzz_1e21_V_per_m2": -0.86, "asymmetry": 0.58}, "Si3": {"Vzz_1e21_V_per_m2": 0.56, "asymmetry": 0.39}, "O1": {"Vzz_1e21_V_per_m2": 10.2, "asymmetry": 0.03, "Vzz_axis": "towards a neighbouring Si", "isotope": "17O", "quadrupole_coupling_size_MHz": 6.31, "highest_NQR_line_MHz": 1.89}, "O2": {"Vzz_1e21_V_per_m2": 8.62, "asymmetry": 0.2, "Vzz_axis": "at 20° to its shortest bond (to Si)", "isotope": "17O", "quadrupole_coupling_size_MHz": 5.34, "highest_NQR_line_MHz": 1.59}, "O3": {"Vzz_1e21_V_per_m2": 9.47, "asymmetry": 0.14, "Vzz_axis": "at 12° to its shortest bond (to Si)", "isotope": "17O", "quadrupole_coupling_size_MHz": 5.86, "highest_NQR_line_MHz": 1.75}, "O4": {"Vzz_1e21_V_per_m2": 8.82, "asymmetry": 0.25, "Vzz_axis": "at 21° to its shortest bond (to Si)", "isotope": "17O", "quadrupole_coupling_size_MHz": 5.46, "highest_NQR_line_MHz": 1.62}, "O5": {"Vzz_1e21_V_per_m2": 9.65, "asymmetry": 0.07, "Vzz_axis": "at 12° to its shortest bond (to Si)", "isotope": "17O", "quadrupole_coupling_size_MHz": 5.97, "highest_NQR_line_MHz": 1.79}, "O6": {"Vzz_1e21_V_per_m2": 9.45, "asymmetry": 0.13, "Vzz_axis": "at 14° to its shortest bond (to Si)", "isotope": "17O", "quadrupole_coupling_size_MHz": 5.85, "highest_NQR_line_MHz": 1.75}, "O7": {"Vzz_1e21_V_per_m2": 9.08, "asymmetry": 0.14, "Vzz_axis": "at 17° to its shortest bond (to Si)", "isotope": "17O", "quadrupole_coupling_size_MHz": 5.62, "highest_NQR_line_MHz": 1.68}}}, "structure": {"cell": {"a": 13.871, "b": 4.958, "c": 17.311, "beta": 106.3}, "sites": [["Si", "8f", 0.0203, 0.086, 0.0922], ["Si", "8f", 0.0572, 0.4323, 0.8391], ["Si", "8f", 0.2407, 0.2089, 0.1956], ["O", "4a", 0, 0, 0], ["O", "4e", 0, 0.4567, 0.25], ["O", "8f", 0.0005, 0.1658, 0.6446], ["O", "8f", 0.0537, 0.3337, 0.4031], ["O", "8f", 0.1351, 0.1811, 0.1277], ["O", "8f", 0.1724, 0.3631, 0.846], ["O", "8f", 0.2456, 0.0155, 0.2717]], "relaxed_in": "r²SCAN", "starting_structure": "a calculated one from the Materials Project"}, "ground_state": {"method": "r²SCAN", "program": "dft", "energy_above_hull_meV_per_atom": 12, "magnetic_order": "none"}, "notes_on_the_results": {"notes": ["By Löwdin's projections, O1's p orbital along the axis of Vzz holds 1.59 electrons, and the two across it 1.83 each on average; O3's p orbital along the axis of Vzz holds 1.60 electrons, and the two across it 1.82 each on average; O5's p orbital along the axis of Vzz holds 1.59 electrons, and the two across it 1.82 each on average. These counts move charge from anions to cations, so they compare only between sites with like neighbours, and to about 0.03 electron. In our tests such counts followed large changes of a gradient, but not always those of about 10%.", "The remaining notes are on the crystal's structure and ground state.", "The crystal's relaxation began in space group P2_1/c with 72 atoms in the primitive cell, and ended within 0.03 Å of the higher symmetry of space group C2/c.", "The crystal lies 12 meV per atom above another structure of this formula, a measured one (COD 9005017) in space group P3_221."]}, "run_times": {"this_property": ["r²SCAN single point with electric field gradients (36 atoms, 80 k-points): 15 s on 16 vCPUs (AMD EPYC).", "r²SCAN single point (36 atoms, 80 k-points): 23 s on 16 vCPUs (AMD EPYC).", "Together these used 10 vCPU-minutes."]}}